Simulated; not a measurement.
{"formula": "HfSnSe4", "space_group": "P2/m", "property": "optical response and colour of a metal", "method": {"name": "r²SCAN+rVV10", "program": "dft", "known_error": "In our tests on 21 metals, its reflectance near 633 nm missed the measured one by 4 percentage points in the median, but by 19 to 28 in copper, TiN and AuAl₂, and in an earlier test by 38 in VN."}, "notes": ["The spectrum is that of independent particles, without local fields or spin–orbit coupling. The free electrons' damping isn't calculated, but taken as 0.1 eV. The transitions between bands are smeared by 0.1 eV, and their lifetimes, which would smooth peaks and dips, are left out.", "A reflectance is a flat surface's at normal incidence, and the colour is that of its mirror reflection in daylight. They and ε are means over polarisations. The film is free-standing and has that mean ε, and the sunlight is AM1.5G. The sphere is far smaller than the wavelength, and a value for a range is a mean over photon energy. The dip is the lowest clear local minimum from 390 to 750 nm, and its place is only rough.", "Local fields would change ε most for light polarised perpendicular to its layers."], "values": {"unscreened_plasma_energy_of_free_electrons_eV": null, "polarisation_of_plasmon_and_onset": "none, as they are those of the mean ε", "lowest_plasmon_eV": null, "interband_onset_eV": 0.82, "reflectance_percent": {"450 nm": 27, "550 nm": 32, "633 nm": 36, "650 nm": 36}, "permittivity_at_633_nm": {"ε1": 9.3, "ε2": 9.6}, "dip_in_reflectance": {"wavelength_nm": 460, "reflectance_percent": 27}, "interband_ε2": {"0.5 eV": 0.45, "0.75 eV": 0.58, "1 eV": 3.1, "1.25 eV": 3.5, "1.5 eV": 3.7, "2 eV": 9.1, "3 eV": 5.7, "5 eV": 10}, "colour_CIELAB": {"L*": 64, "a*": 1, "b*": 6, "C*": 6}, "sunlight_absorbed_by_an_opaque_piece_percent": 68, "daylight_through_a_10_nm_film_percent": 47, "width_of_hyperbolic_range_eV": 0.0, "absorption_of_a_small_sphere_in_water_um2_per_um3": {"400 to 700 nm": 8.8, "700 to 1350 nm": 2.0}, "mean_interband_ε2_from_800_to_2500_nm": 2.3}, "structure": {"cell": {"a": 6.652, "b": 3.78, "c": 6.201, "beta": 91.49}, "sites": [["Hf", "1a", 0, 0, 0], ["Sn", "1e", 0.5, 0.5, 0], ["Se", "2m", 0.3273, 0, 0.7484], ["Se", "2n", 0.1634, 0.5, 0.2532]], "relaxed_in": "r²SCAN+rVV10", "starting_structure": "a calculated one from the Alexandria database"}, "ground_state": {"method": "r²SCAN+rVV10", "program": "dft", "energy_above_hull_meV_per_atom": 56, "magnetic_order": "none"}, "notes_on_the_results": {"notes": ["In this method it is a semimetal, whose few free carriers depend on how the Fermi level is smeared. Their plasma energy comes out about 0.9 eV (1.0 nearly perpendicular to the bc plane, 1.0 at 8° from c and 0.8 along b), which is too rough to count as a value, and the plasmon gets none either.", "Up to 8 eV, the mean ε₂ of the transitions between bands has local peaks of 9.9 at 1.9 eV, 8.2 at 3.3 eV and 13 at 5.8 eV. It first reaches 1 at 0.82 eV.", "At 633 nm, by axis, ε is 8.2 + 9.1i nearly perpendicular to the bc plane, 8.9 + 2.4i at 6° from c and 11 + 17i along b. Depending on the polarisation, the reflectance runs from 26 to 46%, a contrast of 20 points.", "Between 0.5 and 5 eV, a small sphere of it in water absorbs with its most prominent peak at 3.86 eV, where its cross-section for each volume is 21 μm² per μm³ and ε is 4.5 + 7.2i for the polarisation that absorbs most. The sphere's plasmon needs ε₁ near −3.5 and a small ε₂.", "From 5.78 eV to 6.24 eV, ε₁ is negative for one polarisation and positive for another. But to count as hyperbolic it has to be larger in size than ε₂ in both, and no such range is 0.05 eV wide. Within that stretch it comes nearest at 6.00 eV, where ε is −2.3 + 10i along b and 3.1 + 15i at 5° from c."]}, "run_times": {"this_property": ["r²SCAN+rVV10 single point with independent-particle optics (6 atoms, 400 k-points, 49 empty bands): 48 min on 4 vCPUs (AMD EPYC)."]}}